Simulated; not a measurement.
{"formula": "RbNaTl2Cl8", "space_group": "I-4", "property": "band gap", "method": {"name": "HSE06, without phonons or spin–orbit coupling, but for the values that name the coupling", "program": "dft", "known_error": "In our tests on 150 semiconductors to which it gave 1 to 4 eV, HSE06 missed the measured gap by 0.3 eV on average, and was up to about 1 eV too narrow in ionic ones."}, "notes": ["The change that spin–orbit coupling makes to the gap is from HSE06 made self-consistent with it."], "structure": {"cell": {"a": 6.801, "c": 14.957}, "sites": [["Rb", "2a", 0, 0, 0], ["Na", "2c", 0, 0.5, 0.25], ["Tl", "2b", 0, 0, 0.5], ["Tl", "2d", 0, 0.5, 0.75], ["Cl", "8g", 0.1655, 0.2473, 0.4065], ["Cl", "8g", 0.1857, 0.7543, 0.8316]], "relaxed_in": "r²SCAN+rVV10", "starting_structure": "a calculated one from the Alexandria database"}, "values": {"band_gap_eV": 3.51, "gap_type": "direct", "valence_top_at": "Γ", "conduction_bottom_at": "Γ", "least_direct_gap_eV": 3.51, "band_gap_with_spin_orbit_eV": 3.5, "least_direct_gap_with_spin_orbit_eV": 3.5}, "ground_state": {"method": "r²SCAN+rVV10", "program": "dft", "energy_above_hull_meV_per_atom": 26, "band_gap_eV": 2.6, "band_gap_with_spin_orbit_eV": 2.6, "magnetic_order": "none"}, "run_times": {"this_property": ["HSE06 single point with band energies (12 atoms, 32 k-points, bands at 2 k-points): 12 s on 16 vCPUs (AMD EPYC).", "HSE06 single point (12 atoms, 16 k-points): 6 s on 16 vCPUs (AMD EPYC).", "HSE06+SOC single point (12 atoms, 16 k-points): 28 s on 16 vCPUs (AMD EPYC).", "Together these used 12 vCPU-minutes."]}}